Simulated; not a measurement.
{"series": "Permittivity and gap: perovskite ATiO₃ with 2 La for A and 2 Al for Ti in 8 formula units, with its cations in a quasi-random order, stress-free", "what_changes": "A", "about": "These values are gathered from the members' own records, and the series may have further members that aren't given here. A pair of members is compared in the methods that have both. The methods disagree on it if two put it in opposite orders, each by more than any stated margin, and it's otherwise too close to tell if one is within that margin. Signs are counted likewise. A percentage is null where the mean size is within the margin. Agreement between methods doesn't show that they're right.", "quantities": [{"quantity": "1000 over the mean static permittivity", "methods_and_checks": [{"for": ["Ca"], "about": "DFT in VASP at 0 K, in small ordered cells, from structures that the learned potential PET-MAD proposed. Each functional has its own relaxations. A ferroelectric cell's permittivity is that of one frozen domain. So a dopant or strain that makes it more polar can lower it here, and yet raise it at room temperature, by bringing the Curie point nearer. No such permittivity has a check against measurements. Of the checks against measurements that bear on such cells, r²SCAN+rVV10 passed 2 and missed 3, as the members' records say. It missed the check of changes with doping and alloying. A doped cell is one arrangement in one shape of cell, either of which can decide the sign of a change. Undoped CaTiO₃'s permittivity in r²SCAN+rVV10 is about 290 to 590 along its axes, against a measured 170 at room temperature (quoted by Železný and others)."}, {"for": ["Sr"], "about": "DFT in VASP at 0 K, in small ordered cells, from structures that the learned potential PET-MAD proposed. Each functional has its own relaxations. A ferroelectric cell's permittivity is that of one frozen domain. So a dopant or strain that makes it more polar can lower it here, and yet raise it at room temperature, by bringing the Curie point nearer. No such permittivity has a check against measurements. Of the checks against measurements that bear on such cells, r²SCAN+rVV10 passed 2 and missed 3, as the members' records say. It missed the check of changes with doping and alloying. A doped cell is one arrangement in one shape of cell, either of which can decide the sign of a change. Undoped SrTiO₃ is slightly ferroelectric here in r²SCAN+rVV10 and PBEsol, but not in the LDA, so a change that undoes this can raise its permittivity. The real crystal isn't polar even when cold, because of its ions' quantum motion, which is left out here."}], "agreement": {"margin": 0.4, "all methods": {"on_each_pair's_order": {"agree": 1, "disagree": 0}}}}, {"quantity": "the permittivity between fields of ±1 MV/cm along the most polarisable axis", "methods_and_checks": ["DFT in VASP at 0 K, in small ordered cells, from structures that the learned potential PET-MAD proposed. Each functional has its own relaxations. Of the checks against measurements that bear on such cells, r²SCAN+rVV10 passed none and missed 1, as the members' records say. A doped cell is one arrangement in one shape of cell, either of which can decide the sign of a change."], "agreement": {"margin": 3.3, "all methods": {"on_each_pair's_order": {"agree": 1, "disagree": 0}}}}, {"quantity": "the gap, in eV", "methods_and_checks": ["DFT in VASP at 0 K, in small ordered cells, from structures that the learned potential PET-MAD proposed. Each functional has its own relaxations, but for the hybrids and any G₀W₀, which are on the r²SCAN+rVV10 structures. Of the checks against measurements that bear on such cells, HSE06 passed 1 and missed none, as the members' records say. A doped cell is one arrangement in one shape of cell, either of which can decide the sign of a change."], "agreement": {"margin": 0.02, "all methods": {"on_each_pair's_order": {"agree": 1, "disagree": 0}}}}]}